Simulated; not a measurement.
{"formula": "K3PrTb2Te6", "space_group": "C2/m", "property": "refractive index and optical absorption", "method": {"name": "r²SCAN+rVV10 by independent particles, moved to HSE06's gap, without excitons, local fields, phonons or spin–orbit coupling", "program": "our DFT code", "known_error": "We have no test with 4f electrons held in the core, and in our tests on 54 other crystals with direct gaps over 1.2 eV, it missed the refractive index measured below the gap by 3% on average."}, "notes": ["If p, d or f levels of Te form a band edge, spin–orbit coupling mixes them, which can brighten a weak or forbidden transition, though not one that parity forbids, and can shrink the spread between polarisations. The 4f electrons of Pr and Tb are held in the core, so every transition from or to them is missing, and the real crystal can absorb light below these onsets.", "The onsets share the error of HSE06's gap. In our tests on six semiconductors with 4f electrons in the core, HSE06's gap was narrower than the measured one, mostly an edge of absorption, by 0.35 eV on average and by up to 0.6.", "Coordinates of k are in the reciprocal axes of the conventional cell.", "The remaining notes are on the crystal's structure and ground state.", "Pr and Tb are calculated as trivalent, with their 4f electrons held in the core, so those moments and levels are left out. Their PAW files are pslibrary's, regenerated with an added f projector that was set by agreement with VASP.", "The gap in r²SCAN+rVV10 is typically 20 to 30% too narrow, by our tests.", "With spin–orbit coupling a gap in r²SCAN+rVV10 is usually too narrow, so it needn't be nearer the real one than the gap without.", "The ground state's values with spin–orbit coupling are our DFT code's without it, plus the changes that VASP finds in r²SCAN, since our DFT code can't add it with our PAW files that hold 4f electrons in the core."], "caution": "Some of these results are doubtful; see the notes after them.", "structure": {"cell": {"a": 7.826, "b": 13.556, "c": 8.517, "beta": 107.85}, "sites": [["K", "2a", 0, 0, 0], ["K", "4g", 0, 0.3361, 0], ["Pr", "2d", 0, 0.5, 0.5], ["Tb", "4h", 0, 0.1671, 0.5], ["Te", "4i", 0.2295, 0, 0.7141], ["Te", "8j", 0.2427, 0.3291, 0.7152]], "relaxed_in": "r²SCAN+rVV10", "starting_structure": "a calculated one from the Alexandria database"}, "values": {"refractive_index_at_long_wavelengths": 2.5, "electronic_permittivity": 6.27, "refractive_index_at_589_nm": 2.82, "refractive_index_at_589_nm_by_polarisation": {"perpendicular to the ab plane": 2.6, "along b": 2.93, "along a": 2.93}, "birefringence_at_long_wavelengths": 0.182, "birefringence_at_589_nm": 0.336, "abbe_number": null, "onset_of_direct_absorption_at_1_per_μm_eV": 2.74, "onset_above_band_gap_eV": 0.86, "onset_of_direct_absorption_at_10_per_μm_eV": 2.86, "direct_absorption_at_589_nm_per_μm": 0, "efficiency_of_an_ideal_solar_cell_0.5_μm_thick_by_direct_absorption_percent": 5.3}, "ground_state": {"method": "r²SCAN+rVV10", "program": "our DFT code", "energy_above_hull_meV_per_atom": 2, "magnetic_order_without_4f_moments": "none"}, "notes_on_the_results": {"notes": ["Every transition is moved up by 0.40 eV, which makes the least direct gap 2.51 eV, as in HSE06. The band gap in HSE06 is 1.88 eV, and without phonons nothing is absorbed between the two.", "The transition across r²SCAN+rVV10's least direct gap, at a point near k = (0, 0.84, 0), is forbidden or nearly so: its Kane energy 2|p|²/m is under 0.01 eV. The first transition at that point whose mean Kane energy is 1 eV or more lies 0.43 eV higher.", "Some polarisation reaches 1 per μm at 2.74 eV, and at 2.86 eV all of them do, a spread of 0.12 eV. The first polarisation lies at 3° from a and the last perpendicular to the ab plane, 86° apart.", "Up to 10 eV, the mean ε₂, smoothed by 0.1 eV, has peaks of 12 at 3.1 eV and 9.4 at 5.3 eV.", "The mean index rises by 0.4248 from 656 to 486 nm, for an Abbe number of 4.3, which doesn't count, since the crystal absorbs at or near those wavelengths.", "Sunlight (AM1.5G) offers 17.4 mA/cm² above the band gap of 1.88 eV, of which a film 500 nm thick on a mirror, with no reflection at its front, absorbs 3.7 by direct transitions. With only the radiative loss of a perfect absorber with that gap, a film's efficiency would be 5.3%. With so indirect a gap a real film also absorbs with a phonon's help, as silicon does, and could be far more efficient.", "Spin–orbit coupling, which is left out, narrows the least direct gap by an estimated 0.13 eV, and may move the onsets by as much.", "The remaining notes are on the crystal's structure and ground state.", "The ground state's band edges weren't searched for again with spin–orbit coupling, so its gap with that may be too wide."]}, "run_times": {"this_property": ["Our DFT code, HSE06 single point with band energies (12 atoms, 3×3×3 k-mesh, bands at 8 k-points): 5.1 min on 16 vCPUs (Intel Xeon).", "Our DFT code, r²SCAN+rVV10 single point with independent-particle optics (12 atoms, 36 k-points, 167 bands, k·p interpolation between the k-points): 2.7 min on 4 vCPUs (Intel Xeon).", "Our DFT code, r²SCAN+rVV10 single point with independent-particle optics (12 atoms, 36 k-points, 1 k-point for the optics, 40 empty bands): 42 s on 4 vCPUs (Intel Xeon).", "Together these used 96 vCPU-minutes."]}}